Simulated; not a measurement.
{"material": "amorphous SiO₂/largely crystalline HfO₂ with an oxide layer of Ac, at 10.9×10¹⁴ cations/cm²", "family": "thinner and thicker dipole layers between amorphous silica and largely crystalline hafnia", "design": {"dopant": "Ac", "codopant": null, "share": 50, "cations": 12}, "added_cations_1e14_per_cm2": {"Ac": 10.88}, "method": "Learned potentials made this structure. NEP89 quenched the two films, and PET-MAD relaxed them, and then, with every mass set to 25 u, melted the middle of the stack at 5000 K, held it at 3200 K for 4.5 ps, cooled it to 1400 K in 9 ps and then to 100 K, and relaxed it. r²SCAN at 500 eV (PAW, Γ point, dipole correction) then relaxed it for up to 12 steps, towards 0.12 eV/Å. Atoms tagged 0 stayed where the potentials put them, and those tagged 2 moved as one body. The undoped stacks' and crystalline oxides' values were calculated beforehand in the DFT code, with the same PAW files. A threshold shift is the vacuum step of a blank, which is the same stack with a layer of HfO₂, less this stack's. The blank's layer has as many cations as this one. What HSE06 adds to the blank is taken from a blank with eight. No cell was tested for whether bonds still join the silica to the hafnia.", "check_against_measurements": "At this dose the method failed its check. With La, Al and Y, mean shifts from the blank were 0.37 V off, where predicting no shift gives 0.29, though the three came out in the measured order. From the stack with no layer, which wasn't the check's zero, they were 0.20 V off. The measured values were interpolated or scaled from other doses, and the other elements and quantities are unchecked at this one. No measured shift was compared for Ac.", "limits": "There is no silicon channel, gate metal or fixed charge, and the layer was put at the interface by hand. The potentials have no explicit long-range electrostatics. PET-MAD's energies favour large dipoles more than r²SCAN's do, so it probably exaggerates differences between layers. The slab's free faces can set its gap. The melt's height is fixed by an assumed volume for each oxide, which the added thickness mostly repeats.", "note": "This is one small glass. Its step scatters from glass to glass by 0.6 to 1.2 V, depending on the layer, so only the mean of many is a prediction. A state's shares are as the DFT code divides it among the atoms, and another division would give other shares.", "zero_of_the_shifts": "The blank only adds HfO₂ to HfO₂, which should shift nothing, yet its vacuum step lies 0.41 ± 0.05 V from that of the stack with no layer, for an unknown cause. So the zero of these shifts is unsure by about that much, and those from the blank were mostly more negative than the measured ones.", "threshold_shift_of_all_cells_V": {"mean": -0.761, "standard_error": 0.081, "cells": 127, "mean_from_the_stack_with_no_layer": -0.349}, "r2SCAN": {"vacuum_step_hafnia_less_silica_eV": -0.482, "slab_gap_eV": 4.077, "highest_filled_state_shares": {"O": 0.94, "Si": 0.01, "Hf": 0.02, "Ac": 0.04}, "lowest_empty_state_shares": {"O": 0.39, "Si": 0.0, "Hf": 0.6, "Ac": 0.01}, "threshold_shift_V": -1.232, "largest_force_left_eV_per_angstrom": 0.097, "dopants": {"Ac": {"effective_coordination_number": 6.0, "oxygen_bond_angstrom": 2.561, "share_of_its_oxygens_on_Si": 0.43, "share_of_its_oxygens_on_Hf": 0.59}}, "Si_O_Si_bridges": 40, "oxygens_on_one_Si": 16, "O_O_bonds": 0}, "structure_from_the_learned_potentials": {"cell_angstrom": [10.5, 10.5, 31.0], "elements": "O Si Si O O Si Si O O Si O O O O O O Si Si O O O O O Si O O O O O Si O O Si Si Si O O O O O Si O Si O O Si O Si O O O O O O Si Si Si O Si O Si O O O O O Si Si Si O O O O O O O Hf O O Hf Hf O Hf O Hf O O Hf O O O Hf O O Hf O Hf O O Hf O O O O Hf O O O Hf Hf O O O Hf O Hf O Hf O O O Hf O Hf O Hf O O O Hf O O Hf O O Hf O Hf O O O Hf O O O O Ac Ac Ac Ac O O Ac Ac Ac O O O O O Ac Ac O Ac O O Ac O Ac O O O O O", "tags": "011101101001001000001100111100000101100011010011010001100011010011011000122121121211212112122221111211222212211222212111211221121211122122112122111111111111111111111111111111", "positions_angstrom": [[3.617, 1.126, 7.154], [1.611, 1.19, 13.427], [8.116, 1.23, 11.59], [8.061, 0.785, 10.023], [2.63, 7.328, 5.328], [6.695, 5.967, 11.479], [1.427, 1.638, 10.539], [6.095, 4.151, 5.565], [8.82, 9.737, 15.141], [1.507, 3.139, 5.95], [9.418, 0.23, 5.782], [2.088, 7.949, 9.898], [2.141, 4.634, 5.712], [0.182, 6.115, 5.774], [5.968, 2.989, 9.98], [10.441, 2.784, 5.618], [6.279, 2.517, 5.755], [1.749, 6.162, 6.104], [7.219, 9.412, 6.633], [8.988, 1.961, 7.704], [0.367, 0.175, 13.875], [1.291, 3.134, 11.052], [2.459, 2.173, 5.054], [8.832, 9.543, 6.734], [6.976, 4.444, 11.951], [4.959, 8.459, 11.04], [8.89, 1.909, 14.417], [5.527, 9.163, 13.789], [9.32, 8.074, 6.338], [2.61, 7.685, 8.423], [4.846, 8.746, 6.095], [6.202, 2.205, 7.354], [6.778, 5.261, 6.555], [10.283, 6.309, 15.64], [9.443, 6.507, 6.71], [0.202, 1.084, 9.653], [9.162, 2.401, 11.65], [1.699, 2.822, 7.545], [9.465, 6.393, 8.341], [7.808, 2.2, 5.303], [9.23, 0.394, 14.053], [5.45, 6.039, 10.433], [3.26, 8.761, 5.871], [7.898, 6.527, 10.61], [5.09, 1.649, 5.038], [9.194, 1.832, 6.08], [2.782, 1.615, 9.611], [5.016, 8.108, 12.691], [9.324, 9.931, 8.233], [10.113, 5.116, 10.414], [3.969, 6.852, 8.737], [2.619, 8.9, 7.349], [6.53, 4.688, 8.055], [10.165, 4.947, 16.533], [5.939, 3.183, 11.59], [3.077, 2.262, 8.182], [6.088, 8.315, 7.001], [6.265, 6.781, 6.51], [9.407, 6.504, 9.983], [2.894, 0.7, 14.251], [3.602, 1.123, 5.524], [4.555, 3.442, 12.33], [8.343, 5.433, 6.211], [1.749, 6.509, 7.711], [6.629, 1.786, 12.134], [8.5, 0.009, 12.618], [5.746, 3.326, 8.432], [9.264, 0.882, 8.928], [5.134, 7.492, 9.727], [5.972, 8.356, 8.633], [3.092, 10.142, 5.021], [4.138, 3.494, 8.282], [2.302, 1.86, 19.123], [0.523, 7.948, 23.956], [0.572, 9.7, 25.91], [1.998, 9.25, 22.267], [1.938, 9.698, 24.436], [1.037, 4.752, 19.898], [10.015, 9.521, 21.256], [7.186, 2.691, 24.454], [0.496, 7.788, 21.782], [5.775, 0.946, 23.966], [4.031, 2.637, 19.583], [4.134, 0.163, 16.718], [9.778, 4.442, 25.546], [8.708, 3.721, 18.899], [8.63, 9.695, 25.976], [0.554, 4.418, 21.823], [6.742, 4.544, 20.572], [8.298, 4.441, 24.167], [4.571, 9.832, 21.954], [7.186, 6.192, 24.454], [3.373, 9.696, 25.97], [8.632, 6.195, 25.976], [1.937, 2.697, 24.433], [3.782, 7.683, 20.259], [4.02, 8.012, 22.198], [6.883, 2.705, 22.342], [1.293, 2.741, 13.76], [7.19, 9.693, 24.449], [7.524, 1.032, 20.298], [0.932, 7.46, 19.824], [5.816, 2.691, 25.926], [5.771, 4.441, 23.968], [1.936, 6.198, 24.435], [3.052, 7.948, 24.152], [9.824, 2.88, 21.446], [8.301, 7.943, 24.162], [9.776, 7.944, 25.546], [8.062, 2.939, 20.593], [8.661, 9.731, 18.469], [5.772, 7.937, 23.967], [8.631, 2.691, 25.979], [9.778, 0.945, 25.544], [5.817, 6.19, 25.926], [8.239, 9.519, 20.472], [0.521, 4.446, 23.954], [5.842, 0.811, 21.753], [7.211, 9.816, 22.224], [3.757, 3.297, 15.555], [0.574, 2.697, 25.911], [5.312, 4.334, 21.929], [5.739, 8.494, 17.41], [4.519, 4.445, 25.548], [5.816, 9.694, 25.917], [2.524, 6.154, 19.746], [2.037, 6.331, 22.202], [3.055, 0.946, 24.15], [10.202, 1.182, 16.906], [4.52, 7.944, 25.548], [5.223, 6.338, 22.033], [1.368, 9.55, 16.918], [5.72, 10.46, 17.828], [3.051, 4.45, 24.152], [0.572, 6.195, 25.912], [9.877, 9.704, 16.928], [0.526, 0.951, 23.954], [4.521, 0.944, 25.546], [3.923, 4.652, 20.31], [1.844, 2.9, 22.325], [8.303, 0.944, 24.159], [5.277, 4.445, 16.404], [3.374, 2.696, 25.962], [3.374, 6.198, 25.967], [6.772, 0.956, 16.565], [9.655, 7.502, 16.655], [8.494, 2.894, 16.615], [9.945, 4.178, 12.743], [3.18, 8.068, 16.311], [7.107, 7.427, 15.407], [6.243, 6.9, 12.755], [3.56, 7.519, 13.062], [9.539, 6.017, 18.908], [3.142, 4.917, 13.825], [1.222, 0.909, 21.307], [1.575, 5.767, 12.184], [9.219, 6.205, 14.386], [6.829, 5.705, 17.16], [3.261, 6.326, 17.942], [1.739, 0.69, 11.836], [1.264, 8.233, 12.148], [5.338, 1.317, 14.566], [10.09, 7.746, 10.706], [1.971, 5.063, 10.007], [6.487, 3.481, 15.253], [4.484, 2.437, 21.552], [2.067, 1.513, 16.679], [5.079, 3.369, 18.084], [5.811, 6.549, 19.281], [7.776, 7.644, 20.009], [9.858, 6.099, 21.696], [1.309, 6.649, 15.134], [4.717, 6.128, 15.353], [5.081, 0.828, 19.573]]}, "structure_after_r2SCAN": {"cell_angstrom": [10.5, 10.5, 31.0], "elements": "O Si Si O O Si Si O O Si O O O O O O Si Si O O O O O Si O O O O O Si O O Si Si Si O O O O O Si O Si O O Si O Si O O O O O O Si Si Si O Si O Si O O O O O Si Si Si O O O O O O O Hf O O Hf Hf O Hf O Hf O O Hf O O O Hf O O Hf O Hf O O Hf O O O O Hf O O O Hf Hf O O O Hf O Hf O Hf O O O Hf O Hf O Hf O O O Hf O O Hf O O Hf O Hf O O O Hf O O O O Ac Ac Ac Ac O O Ac Ac Ac O O O O O Ac Ac O Ac O O Ac O Ac O O O O O", "tags": "011101101001001000001100111100000101100011010011010001100011010011011000122121121211212112122221111211222212211222212111211221121211122122112122111111111111111111111111111111", "positions_angstrom": [[3.617, 1.126, 7.154], [1.769, 1.06, 13.395], [8.215, 1.152, 11.553], [8.073, 0.739, 9.985], [2.63, 7.328, 5.328], [6.732, 5.905, 11.393], [1.465, 1.588, 10.527], [6.095, 4.151, 5.565], [9.015, 9.569, 15.022], [1.507, 3.139, 5.95], [9.418, 0.23, 5.782], [2.105, 7.947, 9.896], [2.141, 4.634, 5.712], [0.182, 6.115, 5.774], [5.999, 2.927, 9.95], [10.441, 2.784, 5.618], [6.279, 2.517, 5.755], [1.749, 6.162, 6.104], [7.219, 9.412, 6.633], [8.988, 1.961, 7.704], [0.508, 0.03, 13.792], [1.337, 3.084, 11.032], [2.459, 2.173, 5.054], [8.832, 9.543, 6.734], [7.04, 4.387, 11.865], [5.032, 8.426, 11.062], [8.997, 1.787, 14.27], [5.709, 9.059, 13.826], [9.32, 8.074, 6.338], [2.61, 7.685, 8.423], [4.846, 8.746, 6.095], [6.202, 2.205, 7.354], [6.778, 5.261, 6.555], [10.637, 6.284, 15.461], [9.443, 6.507, 6.71], [0.259, 1.06, 9.587], [9.266, 2.315, 11.542], [1.699, 2.822, 7.545], [9.465, 6.393, 8.341], [7.808, 2.2, 5.303], [9.367, 0.264, 13.964], [5.44, 5.994, 10.402], [3.26, 8.761, 5.871], [7.873, 6.504, 10.478], [5.09, 1.649, 5.038], [9.194, 1.832, 6.08], [2.819, 1.587, 9.59], [5.142, 8.051, 12.704], [9.324, 9.931, 8.233], [10.104, 5.065, 10.407], [3.969, 6.852, 8.737], [2.619, 8.9, 7.349], [6.53, 4.688, 8.055], [10.554, 4.851, 16.238], [6.03, 3.1, 11.563], [3.077, 2.262, 8.182], [6.088, 8.315, 7.001], [6.265, 6.781, 6.51], [9.426, 6.466, 9.992], [3.074, 0.551, 14.176], [3.602, 1.123, 5.524], [4.659, 3.305, 12.327], [8.343, 5.433, 6.211], [1.749, 6.509, 7.711], [6.735, 1.71, 12.092], [8.622, -0.101, 12.523], [5.746, 3.326, 8.432], [9.292, 0.879, 8.928], [5.14, 7.474, 9.734], [5.972, 8.356, 8.633], [3.092, 10.142, 5.021], [4.138, 3.494, 8.282], [2.973, 1.65, 19.087], [1.399, 7.756, 23.777], [1.447, 9.507, 25.732], [2.839, 9.025, 22.086], [2.813, 9.505, 24.257], [1.847, 4.519, 19.696], [10.776, 9.244, 21.192], [8.062, 2.498, 24.275], [1.327, 7.551, 21.588], [6.651, 0.753, 23.787], [4.707, 2.451, 19.499], [4.504, 0.006, 16.605], [10.654, 4.249, 25.367], [9.48, 3.521, 18.732], [9.506, 9.503, 25.797], [1.399, 4.214, 21.628], [7.563, 4.368, 20.403], [9.173, 4.248, 23.988], [5.439, 9.601, 21.791], [8.062, 5.999, 24.275], [4.249, 9.503, 25.791], [9.508, 6.002, 25.797], [2.813, 2.504, 24.254], [4.531, 7.472, 20.047], [4.796, 7.818, 21.975], [7.743, 2.528, 22.193], [1.464, 2.602, 13.756], [8.065, 9.5, 24.27], [8.282, 0.848, 20.168], [1.742, 7.224, 19.632], [6.692, 2.498, 25.747], [6.646, 4.248, 23.789], [2.812, 6.005, 24.256], [3.928, 7.755, 23.973], [10.63, 2.701, 21.286], [9.176, 7.75, 23.983], [10.652, 7.751, 25.367], [8.865, 2.745, 20.427], [9.602, 9.643, 18.478], [6.648, 7.744, 23.788], [9.507, 2.498, 25.8], [10.654, 0.752, 25.366], [6.693, 5.997, 25.748], [9.028, 9.301, 20.353], [1.396, 4.254, 23.775], [6.642, 0.643, 21.58], [8.034, 9.654, 22.113], [3.948, 3.249, 15.588], [1.449, 2.504, 25.732], [6.146, 4.168, 21.749], [6.334, 8.37, 17.287], [5.395, 4.252, 25.369], [6.691, 9.501, 25.738], [3.33, 5.906, 19.504], [2.862, 6.118, 22.054], [3.93, 0.753, 23.971], [10.537, 1.089, 16.606], [5.395, 7.751, 25.369], [6.012, 6.164, 21.87], [1.791, 9.448, 16.675], [6.103, 10.305, 17.672], [3.926, 4.257, 23.973], [1.448, 6.002, 25.733], [10.342, 9.608, 16.702], [1.401, 0.758, 23.775], [5.396, 0.751, 25.367], [4.697, 4.476, 20.208], [2.677, 2.706, 22.151], [9.179, 0.751, 23.98], [5.501, 4.423, 16.338], [4.25, 2.504, 25.784], [4.25, 6.006, 25.788], [7.16, 0.814, 16.462], [10.017, 7.402, 16.531], [8.716, 2.821, 16.49], [10.103, 4.036, 12.744], [3.664, 8.031, 15.967], [7.468, 7.327, 15.209], [6.345, 6.836, 12.679], [3.676, 7.544, 13.144], [10.294, 5.831, 18.719], [3.286, 4.818, 13.796], [1.904, 0.691, 21.155], [1.691, 5.693, 12.154], [9.619, 6.278, 14.164], [7.249, 5.499, 16.923], [4.085, 5.93, 17.704], [1.816, 0.615, 11.781], [1.292, 8.128, 12.255], [5.577, 1.276, 14.496], [10.106, 7.685, 10.738], [1.979, 5.042, 9.981], [6.652, 3.377, 15.144], [5.326, 2.277, 21.452], [2.408, 1.478, 16.624], [5.652, 3.146, 17.95], [6.576, 6.397, 19.082], [8.592, 7.454, 19.831], [10.683, 5.882, 21.545], [1.665, 6.672, 15.016], [5.048, 6.029, 15.133], [5.763, 0.651, 19.492]]}, "run_times": ["melt and quench of 2 cells with the learned potential PET-MAD, 64 runs (174 atoms): 2,699 to 5,147 s each on 4 vCPUs (AMD EPYC, Intel Xeon).", "r²SCAN relaxation, 128 runs (174 atoms): 419 to 4,135 s each on 16 vCPUs (AMD EPYC, Intel Xeon).", "a step, with no result as it stopped with an error, 8 runs: 7 to 9 s each on 16 vCPUs (AMD EPYC, Intel Xeon)."]}